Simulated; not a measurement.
{"formula": "Y2MnRh4Ge3", "space_group": "P-4m2", "property": "Bader charges", "method": {"name": "r²SCAN, with Bader's analysis of the density", "program": "our DFT code", "known_error": "In our tests on over 100 crystals, our DFT code's and VASP's mean charges of an element differed by 0.01 e in the median, and by about 0.3 e at most, in perchlorates, where our DFT code's match a calculation with all the electrons."}, "notes": ["Sites are numbered by element in the order of the structure's list, and are given only where an element's atoms differ by 0.05 e or more.", "A Bader charge is not an oxidation state: in a salt it's usually smaller, and in an alloy it also counts how the atoms share the space.", "Our own script averages the atoms' charges, and gives any maximum of the density on a bond between two like atoms of a non-metal or metalloid to those atoms.", "Electrons between the atoms, as in an electride, count as an atom's unless the density has a maximum there.", "The remaining notes are on the crystal's structure and ground state.", "r²SCAN can give a metal moments that are too large, or that the real one lacks, and can choose the wrong order."], "structure": {"cell": {"a": 4.12, "c": 10.309}, "sites": [["Y", "2g", 0, 0.5, 0.2545], ["Mn", "1a", 0, 0, 0], ["Rh", "1c", 0.5, 0.5, 0.5], ["Rh", "1d", 0, 0, 0.5], ["Rh", "2g", 0, 0.5, 0.865], ["Ge", "1b", 0.5, 0.5, 0], ["Ge", "2g", 0, 0.5, 0.6307]], "relaxed_in": "r²SCAN", "starting_structure": "a calculated one from the Alexandria database"}, "values": {"mean_charges_e": {"Y": 1.8, "Mn": 0.64, "Rh": -1.01, "Ge": -0.07}, "charges_of_unlike_sites_e": {"Rh1": -0.71, "Rh2": -0.72, "Rh3": -1.3}, "mean_basin_volumes_Å3": {"Y": 15.3, "Mn": 12.7, "Rh": 20.6, "Ge": 16.5}}, "ground_state": {"method": "r²SCAN", "program": "our DFT code", "energy_above_hull_meV_per_atom": 29, "magnetic_order": "antiferromagnetic"}, "run_times": {"this_property": ["Our DFT code, r²SCAN single point with Bader charges (20 atoms, 243 k-points, spin-polarised): 65 s on 16 vCPUs (AMD EPYC)."]}}